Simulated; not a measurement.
{"title": "Diffusion of Nb through β-W, by vacancies", "series": ["Guests in β-W, on the host's site", "Nb in elemental metals, on the host's site"], "method": "Plane-wave PAW DFT in our DFT code, in a neutral periodic cell of the ideal crystal, of fixed size, at 0 K, with no zero-point energy or spin–orbit coupling. The learned potential PET-OMat-S 1.0 proposed starting structures, and gives none of the values. r²SCAN relaxed them with quicker settings: a 2×2×2 k-mesh, a smearing of 0.2 eV, coarser grids, larger cores for a host's late metals, and plane waves that fade out around 390 eV. r²SCAN's energies are single points at those structures, on a 5×5×5 mesh (interpolated from a coarser one) with that cutoff at 390 eV and a search for lower electronic and magnetic states, and are extrapolated from a smearing of 0.1 eV to none. PBEsol, RPBE and optB86b-vdW gave single points on the coarse mesh, with spin only where r²SCAN has moments and with those structures stretched to each one's own lattice, and take r²SCAN's correction for the mesh.", "search": "The potential found 16 forms and tried 48 paths between them. r²SCAN then made 21 relaxations, screened the saddles that could matter by single points, and made 8 climbing-image elastic bands, from bent starts. No saddle's vibrations were calculated. The search allows one vacancy, within 5.1 Å of the guest, and at most one host atom on a wrong site, so it leaves out clusters of vacancies. This is diffusion through the perfect lattice, while in a real film grain boundaries are often much faster.", "definitions": "The migration barrier is the highest saddle of the lowest path found on which the guest can travel without end, over the defect's lowest form. The pair has to travel as a whole, so the vacancy must also get round the guest, or leave it and come back. A binding energy is positive where the two attract. The activation energies are the highest saddle over the lone guest on its site, with and without the cost of making the vacancy, and hold at low temperature while few guests are paired. But where a vacancy costs less than the binding energy, most guests on these sites are paired in equilibrium, so the one with equilibrium vacancies counts from the pair, and equals the migration barrier. Clusters aren't allowed for. A guest that prefers another sort of site has to pay that difference too. A removed host atom joins the host. A relaxation volume is by how much the defect would swell a free crystal, and directions are on the conventional cell's three axes.", "known_errors": "Against measurements, the main method's activation energies were 7% off on average (0.23 eV, and at worst 32% too low, for Pt in Pt) for self-diffusion in 9 metals, and 6% off on average (0.22 eV, and at worst 17% too high, for Al in Zr) for 14 solutes in Ni, W, Ti and Zr. Differences between guests in one host were off by 0.28 eV, which is 74% of their mean size, and 10 of the 11 over 0.3 eV had the right sign. That misses our mark for the differences. The barrier wasn't checked apart from the other terms. In tests, a final mesh 1.6 times as dense moved 9 barriers by 0.01 eV on average (0.4% of their size, and 0.03 eV at most), and 21 vacancies' formation energies by 0.03 eV on average (1.4% of their size, and 0.13 eV at most). Cells of twice the size moved 14 barriers by 0.09 eV on average (3.0% of their size, and 0.39 eV at most), and 12 vacancies' formation energies by 0.07 eV on average (2.3% of their size, and 0.29 eV at most). VASP in our DFT code's place moved 7 barriers by 0.01 eV on average (0.3% of their size, and 0.02 eV at most), and 4 vacancies' formation energies by 0.01 eV on average (0.3% of their size, and 0.02 eV at most). The search can miss a lower path or form. Of 53 routes that a test searched again, twice as hard and with other potentials, 4 ended with a saddle or a resting form over 0.1 eV lower, and 2 with one that much higher, by up to 23% of the barrier. Binding energies are less sure in proportion. The denser mesh moved 7 of them by 0.03 eV on average (9% of their size, and 0.06 eV at most), and the larger cells moved 10 by 0.04 eV (10%, and 0.14 eV at most).", "host": {"name": "β-W", "structure": "A15 (the β phase)", "space_group": "Pm-3n (223)", "r²SCAN lattice constants, Å": [5.054, 5.054, 5.054], "r²SCAN bulk modulus, GPa": 314, "supercell": "128 sites, at least 14.29 Å from their images"}, "values": {"migration barrier, eV": {"r²SCAN": 3.29, "PBEsol": 3.04, "RPBE": 3.05, "optB86b-vdW": 2.98}, "vacancy's formation energy, eV": {"r²SCAN": 3.76, "PBEsol": 3.75, "RPBE": 3.47, "optB86b-vdW": 3.61}, "activation energy with equilibrium vacancies, eV": {"r²SCAN": 6.88, "PBEsol": 6.66, "RPBE": 6.37, "optB86b-vdW": 6.47}, "binding energy of the lowest pair, eV": {"r²SCAN": 0.17, "PBEsol": 0.13, "RPBE": 0.15, "optB86b-vdW": 0.12}, "activation energy at a fixed concentration of vacancies, eV": {"r²SCAN": 3.12, "PBEsol": 2.91, "RPBE": 2.9, "optB86b-vdW": 2.86}, "the path's highest hop that moves the guest": {"in which": "the guest moves 2.08 Å", "its top over the lowest pair, eV": {"r²SCAN": 0.97, "PBEsol": 0.88, "RPBE": 0.9, "optB86b-vdW": 0.87}}, "directions": "That barrier is for travel along [1 0 0] or any equivalent. A vacancy that goes further than 5.1 Å from the guest wasn't tried, and might open more directions at that barrier.", "migration barrier in all three dimensions (an upper bound), eV": {"r²SCAN": 3.49, "PBEsol": 3.24, "RPBE": 3.23, "optB86b-vdW": 3.17}, "agreement": "r²SCAN, PBEsol, RPBE and optB86b-vdW put the migration barrier from 2.98 to 3.29 eV, a spread of 9% of r²SCAN's value."}, "rates": {"about": "Each is log₁₀ of a rate in s⁻¹, as ν exp(−E/kT) with that functional's energy. ν is 3.2 THz, the frequency in a sine-shaped well of the limiting hop's r²SCAN height, length and mass. That leaves out the entropy and the number of equivalent hops, which can add two or more decades, and an error of 0.1 eV is 0.75 decades at 400 °C.", "one pair's passages over the highest saddle": {"100 °C": {"r²SCAN": -31.9, "PBEsol": -28.5, "RPBE": -28.6, "optB86b-vdW": -27.8}, "400 °C": {"r²SCAN": -12.1, "PBEsol": -10.3, "RPBE": -10.3, "optB86b-vdW": -9.8}, "800 °C": {"r²SCAN": -2.9, "PBEsol": -1.8, "RPBE": -1.8, "optB86b-vdW": -1.5}}, "one guest atom's, with equilibrium vacancies": {"100 °C": {"r²SCAN": -80.4, "PBEsol": -77.5, "RPBE": -73.5, "optB86b-vdW": -74.9}, "400 °C": {"r²SCAN": -39.0, "PBEsol": -37.4, "RPBE": -35.2, "optB86b-vdW": -35.9}, "800 °C": {"r²SCAN": -19.8, "PBEsol": -18.8, "RPBE": -17.4, "optB86b-vdW": -17.9}}}, "the lowest form, in r²SCAN": {"form": "The guest is on a site of W, 0.23 Å from its centre. Empty site: W (2.3 Å from the guest).", "guest's nearest atoms' distances, Å": {"W": [2.68, 2.75, 2.75, 2.93, 2.93, 3.03, 3.03, 3.03, 3.03, 3.18, 3.18, 3.18, 3.18]}, "guest's Bader charge, e": 1.02, "guest's Bader volume, Å³": 14.7, "guest's moment, μB": 0.0, "relaxation volume, Å³": -4.6, "atoms around the guest (x y z from it, Å)": "W 2.68 0.00 0.00; W -1.09 0.00 -2.53; W -1.09 0.00 2.53; W 1.48 -2.53 0.00; W 1.48 2.53 0.00; W -1.03 -2.55 -1.28; W -1.03 -2.55 1.28; W -1.03 2.55 -1.28; W -1.03 2.55 1.28; W 1.46 -1.27 -2.52; W 1.46 1.27 -2.52; W 1.46 -1.27 2.52; W 1.46 1.27 2.52"}, "the highest saddle, in r²SCAN": {"on a hop in which": "an atom of W moves 2.73 Å", "that atom's nearest atoms' distances, Å": {"W": [2.49, 2.59, 2.66, 2.68, 3.08, 3.17], "Nb": [2.8]}, "guest's nearest atoms' distances, Å": {"W": [2.53, 2.56, 2.79, 2.8, 2.81, 2.84, 3.05, 3.06, 3.06, 3.07, 3.11, 3.19, 3.22]}, "guest's Bader charge, e": 0.75, "guest's Bader volume, Å³": 13.9, "guest's moment, μB": 0.0, "relaxation volume, Å³": -4.0, "atoms around the guest (x y z from it, Å)": "W -2.53 0.02 -0.12; W 2.56 0.00 -0.05; W -1.27 0.02 2.48; W 0.00 0.80 -2.68; W 1.26 2.51 -0.12; W 1.29 -2.53 -0.04; W -1.24 -2.45 -1.32; W 1.27 -1.25 2.49; W 1.27 1.29 2.47; W -1.26 -2.52 1.21; W -1.26 2.56 1.23; W 1.36 -1.29 -2.59; W -1.35 2.64 -1.28"}, "path": {"about": "Energies here are r²SCAN's with the quicker settings, over form A, which is the lowest with the final ones. These hops can be repeated without end, and each round advances the guest by 2.53 Å along [1 0 0] on average.", "forms": {"A": {"energy, eV": 0.0, "form": "The guest is on a site of W, 0.23 Å from its centre. Empty site: W (2.3 Å from the guest)."}, "B": {"energy, eV": 0.61, "form": "The guest is on a site of W, 0.1 Å from its centre. Empty site: W (2.7 Å from the guest)."}, "C": {"energy, eV": 0.37, "form": "The guest is on a site of W, 0.01 Å from its centre. Empty site: W (3.1 Å from the guest)."}, "D": {"energy, eV": 0.19, "form": "The guest is on a site of W, 0.03 Å from its centre. Empty site: W (4.7 Å from the guest)."}}, "hops": [{"from": "A", "to": "B", "in which": "an atom of W moves 2.78 Å", "top, eV": 3.09}, {"from": "B", "to": "C", "in which": "an atom of W moves 2.73 Å", "top, eV": 3.26}, {"from": "C", "to": "D", "in which": "an atom of W moves 2.22 Å", "top, eV": 2.27}, {"from": "D", "to": "B", "in which": "an atom of W moves 2.68 Å", "top, eV": 2.96}, {"from": "B", "to": "A", "in which": "an atom of W moves 2.78 Å", "top, eV": 3.09}, {"from": "A", "to": "A", "in which": "the guest moves 2.08 Å", "top, eV": 0.92}]}, "run_times": ["r²SCAN relaxation of the perfect supercell, in our DFT code (128 atoms): 149 s on 16 vCPUs (AMD EPYC).", "r²SCAN single points at the full cutoff, on the fine mesh with a search for lower electronic states, and on the coarse mesh, in our DFT code, 2 runs (127 to 128 atoms): 1,585 to 1,845 s each on 16 vCPUs (AMD EPYC).", "single points in PBEsol, RPBE, optB86b-vdW, in our DFT code, 2 runs (127 to 128 atoms): 244 to 515 s each on 8 vCPUs (AMD EPYC, Intel Xeon).", "relaxations of a reference crystal or molecule in each functional, in our DFT code, 6 runs (1 to 8 atoms): 4 to 27 s each on 8 vCPUs (AMD EPYC, Intel Xeon).", "a search for forms and paths with the learned potential PET-OMat-S 1.0, which only proposes structures (127 atoms): 367 s on 8 vCPUs (AMD EPYC).", "a stretch of the search for the lowest path, which is many r²SCAN relaxations and elastic bands, in our DFT code (127 atoms): 277 s on one H100.", "r²SCAN single points at the full cutoff, on the fine mesh with a search for lower electronic states, and on the coarse mesh, in our DFT code, 6 runs (127 to 128 atoms): 41 to 52 s each on one H100.", "single points in PBEsol, RPBE, optB86b-vdW, in our DFT code, 2 runs (127 to 128 atoms): 15 to 45 s each on one H100.", "a search for single sites' forms with the learned potential PET-OMat-S 1.0, which only proposes structures, 2 runs (127 to 128 atoms): 82 to 519 s each on 4 vCPUs (AMD EPYC).", "r²SCAN relaxations of one site, in our DFT code, 2 runs (127 to 128 atoms): 580 to 959 s each on 8 vCPUs (AMD EPYC 9755, Intel Xeon)."]}